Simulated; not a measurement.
{"material": "amorphous Sb₄₁Ge₂₇Se₃₂", "family": "infrared chalcogenide glasses", "design": {"base": "Sb", "second": "Ge", "second_percent": 27, "third": "Se", "third_percent": 32, "fourth": null, "fourth_percent": 0}, "nominal_atomic_percent": {"Ge": 27.0, "Sb": 41.0, "Se": 32.0}, "method": "One cell of this glass, which learned potentials quenched from the melt and DFT then relaxed. One cell's values scatter about the glass's. The melts were cooled under a load, which was chosen to bring six trial glasses near their measured densities. So fast a quench leaves more disorder than a real glass has, and the composition may really crystallise or unmix. The cells were relaxed in r²SCAN+rVV10 at one k-point, without spin, first by VASP and then more tightly by our DFT code, which moved this cell's atoms by up to 0.23 Å. The density, the neighbours, the spectrum and HSE06's levels are our DFT code's, of the cells as it left them. The moduli, the formation energy and any dielectric constant are VASP's, of the cells as VASP had left them. A cell counts as relaxed if no force is over 0.15 eV/Å. A learned potential proposes how the ions follow a strain or a field, and directions in which it slides are pinned. That can leave one cell's modulus a fifth too high. The moduli are Voigt's averages, an upper bound. Neighbours are counted within 0.4 Å of the sum of their covalent radii but not across four-membered rings, and their means are over the atoms. The mean bond length averages each kind of bond's median. The formation energy is from the elements' crystals and molecules, whose runs had their own cutoff and k-meshes, with no correction. The electrons' responses are plain r²SCAN's. The spectrum is our DFT code's, of independent electrons on a 2×2×2 mesh, with the empty bands raised by HSE06's shift. Tauc's line is fitted where α is 100,000 to 400,000 per cm. The index is at 1550 nm, from that spectrum alone. The index leaves out the defects' absorption, below the Tauc gap or under 0.25 eV in r²SCAN. A nearly gapless cell's index can be a fifth from the others'. In plain r²SCAN this cell's gap is 0.37 eV at Γ, but 0.07 eV on the spectrum's mesh, so a gap at Γ overstates its band gap.", "check_against_measurements": {"summary": "Against measurements on chalcogenide films and glasses, this method's mean error, and its root-mean-square error in a change, were: density 3% low and 4% (32 cases, and 1 with no value); Young's modulus 14% low and 20% (32 cases); index 7% high and 11% (18 cases); dielectric constant κ 4% high and 24% (8 cases, and 2 with no value); Tauc gap 22% low and 29% (27 cases). Over amorphous materials of all sorts, they were 1% high and 2% for 50 bond lengths, and 1% high and 13% for 53 coordination numbers. Between like materials the Tauc gap did no better than predicting no change. There were too few cases to judge dielectric constant κ. No formation energy or thermal conductivity was compared. The check didn't have our DFT code's relaxation, spectra and levels, so the errors with those are untested.", "properties": {"density": {"bar": "met", "least_change_taken_as_resolved": "10%"}, "Young's modulus": {"bar": "missed, with an error in a change of 20%, against a bar of 13% and 44% for predicting no change", "least_change_taken_as_resolved": "22%"}, "refractive index": {"bar": "missed, with an error in a change of 11%, against a bar of 3.5% and 22% for predicting no change", "least_change_taken_as_resolved": "13%"}, "mean bond length": {"bar": "missed, with an error in a change of 2.7% among films, against a bar of 2% and 22% for predicting no change", "least_change_taken_as_resolved": "4%"}, "mean coordination number": {"bar": "missed, with an error in a change of 13% (15% among films), against a bar of 10% and 69% for predicting no change", "least_change_taken_as_resolved": "17%"}}, "failed": {"Tauc gap, between like materials": "an error in a change of 29%, against a bar of 9% and 24% for predicting no change"}}, "atoms_in_the_cell": {"Ge": 28, "Sb": 42, "Se": 33}, "density_g_per_cm3": 5.466, "youngs_modulus_gpa": null, "mean_coordination": 3.049, "mean_bond_length_angstrom": 2.652, "formation_energy_ev_per_atom": -0.015, "refractive_index": 4.639, "bulk_modulus_gpa": null, "shear_modulus_gpa": null, "hse06_gap_between_levels_at_gamma_ev": 0.51, "failures": ["It gave no response to a field. As VASP had left it, its gap in r²SCAN is under 0.25 eV, which is too narrow for a finite field."], "structure_from_the_learned_potential": {"cubic_cell_side_angstrom": 14.252, "positions_angstrom": {"Ge": [[10.371, 2.109, 3.606], [5.723, 5.733, 5.782], [14.157, 0.588, 9.134], [10.654, 2.443, 9.92], [13.949, 3.888, 5.943], [2.069, 13.438, 9.513], [5.471, 11.861, 9.203], [11.842, 6.838, 5.889], [0.139, 6.867, 8.831], [3.877, 1.836, 7.97], [9.952, 5.533, 1.017], [11.73, 12.364, 0.378], [13.592, 11.563, 7.944], [6.808, 0.876, 2.814], [1.102, 5.932, 5.247], [0.526, 0.291, 6.641], [6.638, 13.796, 8.165], [10.165, 1.688, 14.019], [3.805, 11.439, 2.721], [9.103, 7.068, 13.532], [7.902, 13.407, 1.374], [3.305, 0.081, 12.145], [4.565, 8.691, 0.089], [11.382, 3.831, 14.172], [13.171, 5.384, 2.958], [3.936, 5.512, 7.571], [0.955, 4.764, 13.937], [2.038, 7.112, 7.213]], "Sb": [[13.167, 3.138, 8.52], [9.15, 12.894, 8.453], [13.943, 1.253, 12.111], [0.908, 4.591, 9.972], [7.847, 10.781, 9.975], [6.668, 3.133, 1.363], [10.603, 7.501, 11.342], [11.392, 14.087, 12.535], [10.503, 10.383, 1.693], [0.875, 6.881, 1.303], [4.64, 12.016, 11.785], [13.07, 7.58, 12.808], [13.493, 8.915, 10.244], [7.353, 7.377, 2.639], [7.933, 7.538, 8.533], [8.318, 11.396, 3.206], [2.046, 8.874, 13.62], [8.642, 9.691, 13.915], [11.693, 10.491, 4.89], [5.147, 10.201, 7.084], [8.795, 0.23, 10.856], [13.229, 4.735, 12.176], [6.85, 6.074, 12.625], [3.05, 7.572, 11.245], [3.295, 5.341, 12.954], [7.451, 12.381, 12.441], [8.398, 4.672, 3.056], [4.48, 0.581, 4.129], [0.996, 11.665, 0.947], [1.184, 2.342, 0.691], [6.106, 1.52, 6.389], [2.67, 2.007, 10.411], [10.53, 10.361, 11.817], [5.679, 8.644, 11.936], [7.65, 3.374, 8.476], [9.775, 8.252, 4.835], [2.914, 5.791, 3.092], [14.245, 1.706, 4.424], [5.253, 6.232, 0.855], [1.492, 10.644, 9.301], [2.309, 9.736, 6.664], [4.816, 3.253, 11.818]], "Se": [[9.893, 12.337, 5.054], [1.871, 10.133, 3.037], [12.813, 3.107, 1.731], [8.013, 5.619, 6.632], [11.915, 9.968, 7.493], [13.792, 7.755, 4.826], [11.877, 0.847, 5.082], [12.136, 6.162, 8.154], [8.311, 1.02, 4.692], [12.4, 13.215, 9.203], [5.53, 10.414, 1.435], [9.754, 1.964, 7.693], [2.675, 3.55, 6.783], [5.204, 4.997, 9.524], [2.938, 13.323, 1.578], [11.75, 4.586, 4.98], [7.914, 2.202, 13.438], [5.374, 8.032, 8.466], [6.471, 1.163, 9.975], [14.216, 12.368, 5.799], [12.855, 10.684, 13.171], [8.579, 9.395, 6.887], [2.867, 13.984, 7.116], [10.114, 0.301, 1.767], [9.267, 4.391, 10.353], [5.578, 3.945, 4.29], [1.104, 13.338, 12.486], [13.368, 13.102, 1.983], [11.516, 6.977, 2.063], [2.544, 3.262, 2.77], [5.639, 7.795, 4.557], [3.9, 1.65, 13.939], [5.028, 12.29, 4.56]]}}, "structure_relaxed_by_dft": {"cubic_cell_side_angstrom": 14.363, "positions_angstrom": {"Ge": [[10.502, 2.203, 3.648], [5.792, 5.666, 5.88], [14.354, 0.594, 9.105], [10.937, 2.345, 9.972], [14.052, 3.875, 5.985], [2.096, 13.363, 9.607], [5.56, 11.802, 9.011], [12.02, 6.905, 6.053], [0.289, 6.704, 9.04], [4.058, 1.741, 7.939], [9.902, 5.86, 1.097], [11.956, 12.885, 0.159], [13.644, 11.648, 7.911], [6.923, 0.811, 2.714], [1.123, 5.919, 5.329], [0.647, 0.202, 6.654], [6.788, 13.829, 8.175], [10.183, 1.945, 13.967], [3.909, 11.541, 2.709], [9.197, 7.402, 13.604], [8.095, 13.524, 1.204], [3.388, 0.226, 12.147], [4.586, 8.728, 0.18], [11.286, 4.09, 0.086], [13.193, 5.459, 3.074], [3.99, 5.408, 7.629], [0.804, 4.82, 14.146], [2.106, 7.024, 7.342]], "Sb": [[13.264, 3.03, 8.557], [9.18, 12.805, 8.854], [14.237, 1.441, 12.222], [0.701, 4.357, 10.337], [7.729, 10.637, 10.151], [6.674, 3.143, 1.358], [10.764, 7.875, 11.375], [11.532, 0.269, 12.312], [10.936, 10.793, 1.576], [0.897, 6.875, 1.497], [4.138, 11.991, 11.251], [13.076, 7.851, 13.08], [13.638, 8.804, 10.371], [7.379, 7.377, 2.687], [7.884, 7.452, 8.653], [8.608, 11.523, 3.058], [1.997, 8.911, 14.013], [8.905, 10.03, 14.105], [11.621, 10.495, 4.971], [5.184, 10.095, 6.971], [8.485, 14.168, 11.304], [13.013, 4.981, 12.535], [6.934, 6.257, 12.716], [2.883, 7.744, 11.486], [3.146, 5.411, 13.055], [6.827, 12.099, 12.521], [8.386, 4.693, 3.064], [4.653, 0.566, 4.197], [1.12, 11.986, 0.855], [1.14, 2.327, 0.68], [6.387, 1.519, 6.381], [2.731, 2.089, 10.242], [10.644, 10.765, 11.842], [5.553, 8.743, 12.052], [7.865, 3.251, 8.72], [9.823, 8.159, 4.995], [2.96, 5.72, 3.19], [0.004, 1.659, 4.441], [5.36, 6.253, 0.824], [1.379, 10.687, 9.278], [2.356, 9.65, 6.734], [4.701, 3.438, 11.766]], "Se": [[9.847, 12.343, 5.2], [1.851, 10.435, 3.022], [12.735, 3.283, 1.819], [8.058, 5.523, 6.764], [11.962, 10.036, 7.549], [13.971, 7.814, 4.983], [11.992, 0.817, 5.05], [12.369, 6.145, 8.289], [8.45, 0.93, 4.587], [12.552, 13.363, 9.173], [5.632, 10.22, 1.728], [9.825, 1.719, 7.89], [2.772, 3.462, 6.794], [5.3, 5.018, 9.591], [3.321, 13.36, 1.306], [11.838, 4.641, 5.142], [7.885, 2.449, 13.499], [5.326, 8.045, 8.547], [6.479, 1.017, 10.073], [14.336, 12.425, 5.785], [12.974, 11.099, 13.026], [8.665, 9.312, 7.09], [2.999, 13.987, 7.19], [10.192, 0.524, 1.607], [9.593, 4.288, 10.526], [5.678, 3.872, 4.39], [1.157, 13.558, 12.454], [13.678, 13.587, 1.766], [11.545, 7.155, 2.267], [2.591, 3.229, 2.797], [5.674, 7.723, 4.66], [3.666, 1.867, 13.996], [5.182, 12.376, 4.553]]}}, "structure_as_vasp_had_left_it": {"cubic_cell_side_angstrom": 14.36, "positions_angstrom": {"Ge": [[10.511, 2.218, 3.671], [5.746, 5.713, 5.876], [14.352, 0.635, 9.203], [10.838, 2.33, 9.962], [14.063, 3.897, 6.028], [2.119, 13.326, 9.671], [5.637, 11.835, 8.99], [12.02, 6.936, 5.996], [0.274, 6.798, 8.937], [4.046, 1.79, 8.027], [9.858, 5.818, 1.129], [11.967, 12.757, 0.254], [13.673, 11.65, 7.947], [6.839, 0.804, 2.702], [1.131, 5.927, 5.291], [0.672, 0.228, 6.736], [6.811, 13.873, 8.103], [10.186, 1.879, 14.053], [3.911, 11.511, 2.734], [9.2, 7.345, 13.594], [8.055, 13.498, 1.231], [3.39, 0.227, 12.138], [4.593, 8.738, 0.155], [11.261, 4.056, 0.117], [13.195, 5.426, 3.057], [3.958, 5.436, 7.637], [0.797, 4.755, 14.129], [2.118, 7.093, 7.272]], "Sb": [[13.233, 3.071, 8.582], [9.247, 12.925, 8.743], [14.212, 1.351, 12.212], [0.732, 4.492, 10.241], [7.865, 10.726, 10.087], [6.648, 3.134, 1.328], [10.777, 7.801, 11.347], [11.517, 0.114, 12.477], [10.813, 10.711, 1.606], [0.878, 6.852, 1.456], [4.212, 12.005, 11.244], [13.085, 7.67, 13.055], [13.643, 8.829, 10.396], [7.374, 7.362, 2.698], [7.914, 7.489, 8.62], [8.524, 11.508, 3.121], [2.002, 8.91, 13.975], [8.849, 9.989, 14.045], [11.676, 10.531, 4.958], [5.236, 10.119, 6.951], [8.586, 14.335, 11.186], [13.008, 4.796, 12.487], [6.93, 6.24, 12.677], [2.921, 7.735, 11.46], [3.15, 5.401, 13.058], [6.984, 12.209, 12.453], [8.32, 4.665, 3.113], [4.559, 0.572, 4.189], [1.111, 11.919, 0.889], [1.18, 2.262, 0.672], [6.348, 1.562, 6.323], [2.646, 2.149, 10.302], [10.706, 10.68, 11.856], [5.594, 8.774, 12.033], [7.809, 3.304, 8.658], [9.838, 8.207, 4.935], [2.955, 5.698, 3.151], [0.015, 1.671, 4.505], [5.348, 6.246, 0.79], [1.43, 10.662, 9.283], [2.401, 9.717, 6.684], [4.718, 3.433, 11.768]], "Se": [[9.896, 12.388, 5.156], [1.865, 10.376, 3.05], [12.721, 3.23, 1.853], [8.033, 5.578, 6.708], [11.981, 10.052, 7.543], [13.981, 7.833, 4.927], [11.98, 0.854, 5.118], [12.349, 6.209, 8.242], [8.364, 0.926, 4.587], [12.584, 13.342, 9.251], [5.644, 10.211, 1.731], [9.799, 1.821, 7.792], [2.773, 3.48, 6.792], [5.272, 5.059, 9.609], [3.307, 13.318, 1.323], [11.848, 4.651, 5.137], [7.892, 2.358, 13.506], [5.352, 8.083, 8.553], [6.46, 1.065, 9.986], [14.345, 12.457, 5.826], [13.005, 10.982, 13.162], [8.678, 9.35, 7.047], [3.025, 14.015, 7.245], [10.168, 0.466, 1.701], [9.516, 4.31, 10.495], [5.637, 3.912, 4.369], [1.185, 13.484, 12.48], [13.655, 13.496, 1.858], [11.538, 7.119, 2.253], [2.529, 3.191, 2.825], [5.587, 7.745, 4.615], [3.695, 1.841, 14.019], [5.143, 12.39, 4.589]]}}, "notes_on_the_results": {"why_null": "Values of youngs_modulus_gpa, bulk_modulus_gpa and shear_modulus_gpa that aren't known to be sound are left out."}, "run_times": ["melt and quench on a learned NEP in LAMMPS, and an anneal on PET-MAD-S 1.6, 6 runs (97 to 103 atoms): 862 to 1,410 s each on 4 vCPUs (AMD EPYC).", "r²SCAN+rVV10 relaxation in our DFT code, 6 runs (97 to 103 atoms): 55 to 104 s each on 8 vCPUs (AMD EPYC).", "r²SCAN optical spectrum and HSE06 levels in our DFT code, 6 runs (97 to 103 atoms): 113 to 257 s each on 16 vCPUs (AMD EPYC, Intel Xeon)."]}